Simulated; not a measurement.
{"material": "amorphous Ge₂Ta₂O₉ on GaN", "family": "amorphous insulators on GaN and silicon carbide", "design": {"channel": "GaN", "host": "Ge", "guest": "Ta", "share": 0.5, "nitrogen": 0}, "what": "one cell of amorphous Ge₂Ta₂O₉", "formula": "Ta16Ge16O72", "method": "Quenched from the melt with the learned potential PET-MAD, which also gave the vibrations, and relaxed with its cell in r²SCAN (our DFT code). The gap with vibrations is from one snapshot, so its difference from the gap at rest is noisy. A gap is at Γ. It passes over one filled level for every 20 anions, and up to as many empty ones that are spread over fewer than ten atoms. The optical permittivity is from r²SCAN in VASP.", "check_against_measurements": {"summary": "Barriers for holes were compared with 18 photoemission values from three groups, mostly of simple oxides on GaN. A change of insulator within one group's values was 0.63 eV off, against 1.03 eV for predicting no change, but among the metal oxides alone it was hardly better than predicting no change. Barriers for electrons failed the same check (1.6 eV off, no better than no change), and oxynitrides, the interface's own dipole and the other properties are unchecked.", "properties": {"barrier for holes": {"bar": "missed, with an error in a change of 0.63 eV, where 0.5 was allowed and predicting no change gives 1.03", "least_change_taken_as_resolved": "0.65 eV"}}, "failed": {"barrier for electrons": "an error in a change of 1.63 eV, against a bar of 0.50 and 1.60 for predicting no change"}}, "known_limit": "Against 12 measured cases on GaN and SiC, ten of this method's conduction edges were within about 0.8 eV, as often high as low. MgO's was about 3 eV too low, and that of an oxide of Al and Ti 1.5 eV too high. So a change in the barrier for electrons between insulators was no better than predicting none.", "caveats": ["By our own rule, a cell is partly crystallised if its cations' strongest Bragg peak is over half a perfect crystal's. Glassy ones have 0.15 to 0.4 of it, and some lie between.", "The hybrid's gaps of these glasses can miss those of real films by about 2 eV either way. Silica's is 9.9 eV against a measured 8.9 (Afanas'ev and Stesmans, 2000), and MgO's barriers on GaN are 2.3 eV for holes and 0.1 for electrons, against a measured 1.2 and 2.8 (Supardan and colleagues, 2019)."], "quench_ps": 14.4, "partly_crystallised": false, "density_g_cm3": 5.216, "optical_permittivity_zz": 3.104, "gap_ev": {"r2scan": 4.259, "hse06": 5.409, "dielectric_dependent_pbe0": 6.9, "dielectric_dependent_pbe0_with_vibrations": 6.462}, "cations": {"Ge": {"anions_around": 4.125, "median_bond_angstrom": 1.75}, "Ta": {"anions_around": 5.375, "median_bond_angstrom": 1.931}}, "largest_force_left_ev_angstrom": 0.059, "structure_from_learned_potential": {"lattice_angstrom": [[11.764, 0.0, 0.0], [0.0, 11.764, 0.0], [0.0, 0.0, 11.764]], "sites_fractional": [["O", 0.2753, 0.5616, 0.0823], ["O", 0.1827, 0.1247, 0.0113], ["O", 0.8507, 0.1599, 0.2667], ["O", 0.0848, 0.0044, 0.4557], ["O", 0.1926, 0.9193, 0.1101], ["O", 0.0263, 0.7833, 0.4472], ["O", 0.5763, 0.9095, 0.89], ["O", 0.0218, 0.4988, 0.0832], ["Ta", 0.7481, 0.8104, 0.6222], ["O", 0.2797, 0.7503, 0.3645], ["Ta", 0.864, 0.5057, 0.0207], ["O", 0.7406, 0.6983, 0.5086], ["O", 0.0344, 0.2829, 0.1613], ["Ta", 0.8713, 0.3823, 0.7175], ["Ta", 0.0122, 0.302, 0.4774], ["O", 0.5117, 0.6592, 0.4589], ["Ge", 0.1527, 0.7944, 0.0467], ["O", 0.1036, 0.5817, 0.3264], ["O", 0.4994, 0.8942, 0.3772], ["O", 0.693, 0.0931, 0.5407], ["Ge", 0.6457, 0.6487, 0.4001], ["Ge", 0.3536, 0.8833, 0.399], ["Ta", 0.3629, 0.644, 0.5303], ["O", 0.225, 0.3451, 0.0319], ["O", 0.2964, 0.2118, 0.4384], ["O", 0.8733, 0.114, 0.0637], ["Ge", 0.4137, 0.5467, 0.0304], ["O", 0.1462, 0.8613, 0.6395], ["O", 0.4563, 0.0017, 0.1401], ["O", 0.2331, 0.1545, 0.2146], ["Ge", 0.5642, 0.2501, 0.3292], ["O", 0.666, 0.7022, 0.2611], ["O", 0.8353, 0.3651, 0.1036], ["O", 0.3583, 0.493, 0.466], ["O", 0.2651, 0.0486, 0.7101], ["O", 0.081, 0.1996, 0.3736], ["Ge", 0.6369, 0.6373, 0.1283], ["O", 0.924, 0.7806, 0.6825], ["O", 0.7627, 0.4203, 0.6023], ["Ge", 0.3545, 0.2969, 0.9728], ["O", 0.3523, 0.0103, 0.9423], ["O", 0.6176, 0.7391, 0.0232], ["O", 0.1198, 0.7027, 0.1558], ["Ta", 0.6193, 0.9933, 0.4357], ["Ta", 0.2068, 0.0943, 0.382], ["Ge", 0.7581, 0.4046, 0.4527], ["Ge", 0.9013, 0.7896, 0.0467], ["O", 0.6087, 0.1354, 0.9321], ["O", 0.4235, 0.6238, 0.9036], ["O", 0.6779, 0.0012, 0.1127], ["Ta", 0.1449, 0.5412, 0.1732], ["O", 0.8639, 0.6603, 0.1052], ["Ta", 0.8299, 0.0977, 0.6312], ["Ta", 0.3091, 0.7003, 0.818], ["O", 0.407, 0.1915, 0.0655], ["O", 0.2967, 0.9937, 0.4965], ["O", 0.8596, 0.4199, 0.8755], ["O", 0.3681, 0.8151, 0.5491], ["O", 0.8183, 0.2282, 0.7288], ["O", 0.7074, 0.5291, 0.0529], ["O", 0.2252, 0.4126, 0.252], ["O", 0.0283, 0.8052, 0.9658], ["Ta", 0.8143, 0.0166, 0.1891], ["Ge", 0.894, 0.2377, 0.1447], ["O", 0.905, 0.1835, 0.5169], ["O", 0.3767, 0.619, 0.6831], ["O", 0.6978, 0.7486, 0.766], ["O", 0.6827, 0.2864, 0.4098], ["O", 0.0023, 0.3345, 0.6423], ["Ge", 0.6775, 0.8039, 0.9055], ["O", 0.9108, 0.6258, 0.8993], ["O", 0.2636, 0.7622, 0.9596], ["O", 0.7368, 0.003, 0.745], ["O", 0.4981, 0.5834, 0.1458], ["O", 0.346, 0.2364, 0.8386], ["O", 0.6211, 0.885, 0.5685], ["O", 0.1535, 0.654, 0.7902], ["Ta", 0.0151, 0.909, 0.5605], ["O", 0.199, 0.6411, 0.5371], ["O", 0.2904, 0.9781, 0.2915], ["Ge", 0.1582, 0.2343, 0.1062], ["O", 0.7353, 0.9716, 0.331], ["Ta", 0.2989, 0.0347, 0.0975], ["O", 0.4911, 0.0717, 0.7409], ["O", 0.6873, 0.5088, 0.3784], ["O", 0.4469, 0.3365, 0.3249], ["O", 0.9463, 0.5395, 0.6936], ["O", 0.8419, 0.9227, 0.5442], ["Ta", 0.2951, 0.371, 0.3885], ["Ge", 0.286, 0.9179, 0.6378], ["Ta", 0.9916, 0.664, 0.7716], ["Ge", 0.6116, 0.0341, 0.8179], ["O", 0.3457, 0.8403, 0.7593], ["Ge", 0.1395, 0.6965, 0.4125], ["O", 0.529, 0.1156, 0.3809], ["O", 0.9726, 0.0277, 0.6684], ["O", 0.9025, 0.3984, 0.4105], ["O", 0.8105, 0.8529, 0.9477], ["O", 0.1553, 0.3798, 0.4762], ["Ge", 0.36, 0.0885, 0.815], ["O", 0.9078, 0.8903, 0.1606], ["Ta", 0.5588, 0.1101, 0.0832], ["O", 0.4476, 0.4099, 0.9824], ["O", 0.6097, 0.2197, 0.187]]}, "structure_after_r2scan": {"lattice_angstrom": [[11.811, -0.078, 0.212], [-0.078, 12.155, -0.048], [0.212, -0.048, 11.556]], "sites_fractional": [["O", 0.2737, 0.5546, 0.0701], ["O", 0.1788, 0.1193, 0.0286], ["O", 0.8401, 0.1713, 0.2655], ["O", 0.0925, 0.0084, 0.4732], ["O", 0.1963, 0.9168, 0.119], ["O", 0.0332, 0.7949, 0.4409], ["O", 0.5782, 0.9102, 0.9025], ["O", 0.0247, 0.5037, 0.0854], ["Ta", 0.751, 0.8029, 0.6096], ["O", 0.279, 0.7624, 0.3516], ["Ta", 0.8717, 0.5098, 0.0196], ["O", 0.7407, 0.6923, 0.496], ["O", 0.0385, 0.2886, 0.1732], ["Ta", 0.8712, 0.3821, 0.715], ["Ta", 0.004, 0.2915, 0.4691], ["O", 0.5104, 0.6535, 0.4519], ["Ge", 0.1543, 0.7963, 0.053], ["O", 0.1089, 0.5858, 0.3308], ["O", 0.5006, 0.8995, 0.3746], ["O", 0.6958, 0.0859, 0.5466], ["Ge", 0.6457, 0.639, 0.393], ["Ge", 0.3546, 0.887, 0.3973], ["Ta", 0.3593, 0.6466, 0.5253], ["O", 0.2264, 0.336, 0.0308], ["O", 0.2894, 0.2165, 0.4539], ["O", 0.8934, 0.124, 0.0633], ["Ge", 0.4131, 0.5409, 0.0174], ["O", 0.1422, 0.8587, 0.6475], ["O", 0.4575, 0.0144, 0.1452], ["O", 0.2415, 0.1606, 0.2249], ["Ge", 0.5583, 0.2478, 0.343], ["O", 0.6618, 0.6909, 0.2523], ["O", 0.8442, 0.3703, 0.1019], ["O", 0.3442, 0.4978, 0.4623], ["O", 0.2584, 0.037, 0.7206], ["O", 0.0818, 0.1887, 0.3728], ["Ge", 0.6339, 0.6297, 0.1179], ["O", 0.9247, 0.7701, 0.6731], ["O", 0.7643, 0.4243, 0.6044], ["Ge", 0.3563, 0.2937, 0.9671], ["O", 0.3509, 0.0109, 0.9495], ["O", 0.6176, 0.7277, 0.0124], ["O", 0.1268, 0.7001, 0.1591], ["Ta", 0.6195, 0.9951, 0.4377], ["Ta", 0.2123, 0.0979, 0.3938], ["Ge", 0.7534, 0.4024, 0.4536], ["Ge", 0.8996, 0.7926, 0.0478], ["O", 0.5991, 0.1393, 0.9291], ["O", 0.4251, 0.6238, 0.8953], ["O", 0.6836, 0.0226, 0.104], ["Ta", 0.1476, 0.5432, 0.1735], ["O", 0.8664, 0.6628, 0.1012], ["Ta", 0.8271, 0.097, 0.6415], ["Ta", 0.3095, 0.701, 0.8189], ["O", 0.4085, 0.1985, 0.0653], ["O", 0.3025, 0.992, 0.5028], ["O", 0.8682, 0.4237, 0.8744], ["O", 0.3637, 0.8124, 0.5438], ["O", 0.8158, 0.2318, 0.7288], ["O", 0.7135, 0.526, 0.05], ["O", 0.2287, 0.4178, 0.2504], ["O", 0.0325, 0.8101, 0.9742], ["Ta", 0.8162, 0.0293, 0.1805], ["Ge", 0.8984, 0.2472, 0.1468], ["O", 0.905, 0.175, 0.5182], ["O", 0.3741, 0.6208, 0.6773], ["O", 0.6959, 0.7558, 0.7598], ["O", 0.6668, 0.2896, 0.4316], ["O", 0.998, 0.3306, 0.635], ["Ge", 0.6787, 0.8072, 0.9031], ["O", 0.9221, 0.6244, 0.8928], ["O", 0.267, 0.7614, 0.9646], ["O", 0.7346, 0.0108, 0.7573], ["O", 0.4968, 0.5717, 0.1341], ["O", 0.346, 0.226, 0.8349], ["O", 0.6276, 0.8799, 0.5625], ["O", 0.1576, 0.6532, 0.7891], ["Ta", 0.0152, 0.9081, 0.5676], ["O", 0.1961, 0.6533, 0.5338], ["O", 0.2938, 0.9864, 0.2952], ["Ge", 0.1618, 0.2339, 0.1179], ["O", 0.734, 0.9831, 0.3266], ["Ta", 0.2965, 0.0357, 0.1076], ["O", 0.487, 0.0563, 0.7415], ["O", 0.6906, 0.5039, 0.3751], ["O", 0.4425, 0.3315, 0.3364], ["O", 0.9549, 0.5332, 0.685], ["O", 0.8461, 0.9158, 0.5423], ["Ta", 0.289, 0.3734, 0.3899], ["Ge", 0.2832, 0.9126, 0.6412], ["Ta", 0.9985, 0.6578, 0.7574], ["Ge", 0.6038, 0.0313, 0.8249], ["O", 0.346, 0.8371, 0.7583], ["Ge", 0.1423, 0.7066, 0.406], ["O", 0.5278, 0.1156, 0.3939], ["O", 0.9632, 0.0227, 0.6767], ["O", 0.8945, 0.3822, 0.4016], ["O", 0.8132, 0.8478, 0.9437], ["O", 0.1443, 0.3741, 0.4695], ["Ge", 0.3563, 0.082, 0.8177], ["O", 0.8976, 0.897, 0.1575], ["Ta", 0.5555, 0.1219, 0.0877], ["O", 0.4425, 0.4098, 0.9599], ["O", 0.6055, 0.2262, 0.1965]]}, "run_times": ["r²SCAN and HSE06 on the channel's crystal in our DFT code (4 atoms): 11 s on 16 vCPUs (Intel Xeon).", "melt, quench and vibrations of the glass with PET-MAD, 6 runs (104 atoms): 2,083 to 2,254 s each on 4 vCPUs (AMD EPYC).", "r²SCAN relaxation of the glass in our DFT code, 6 runs (104 atoms): 156 to 1,776 s each on 16 vCPUs (AMD EPYC, Intel Xeon).", "levels of the glass in our DFT code, once with HSE06 and twice with dielectric-dependent PBE0, 6 runs (104 atoms): 282 to 1,200 s each on 16 vCPUs (AMD EPYC, Intel Xeon).", "melt and quench of the insulator on the channel with PET-MAD, 10 runs (281 atoms): 874 to 1,726 s each on 16 vCPUs (AMD EPYC, Intel Xeon).", "r²SCAN relaxation of the stack in our DFT code, 10 runs (371 atoms): 359 to 743 s each on 16 vCPUs (AMD EPYC, Intel Xeon)."]}